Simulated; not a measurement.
{"formula": "ScCoZn3", "space_group": "P-1", "property": "magnetic moments under pressure", "method": {"name": "r²SCAN, from cells of slightly less and more volume with the shape and atoms relaxed, at 0 K", "program": "dft", "known_error": "In our tests of r²SCAN on three strongly magnetic metals, the net moment's fall with pressure was within 12% of the measured one in two of them, but three times too small in YFe₂, and in 29 crystals whose d ln m/d ln V was 1 or more, another meta-GGA found no magnetic order in half, and typically differed by a factor of two in the rest."}, "notes": ["The remaining notes are on the crystal's structure and ground state.", "r²SCAN puts the magnetic metals Cr, Fe and Co too low in energy beside many of their compounds, so one that has been made can seem unstable, most of all where that element is among its competing phases.", "r²SCAN can give a metal moments that are too large, or that the real one lacks, and can choose the wrong order."], "structure": {"cell": {"a": 4.809, "b": 5.092, "c": 6.547, "alpha": 83.34, "beta": 70.29, "gamma": 88.72}, "sites": [["Sc", "2i", 0.0882, 0.2348, 0.1076], ["Co", "2i", 0.3519, 0.7575, 0.0271], ["Zn", "2i", 0.045, 0.2877, 0.6294], ["Zn", "2i", 0.4641, 0.9521, 0.3254], ["Zn", "2i", 0.4956, 0.4544, 0.3073]], "relaxed_in": "r²SCAN", "starting_structure": "a calculated one from the Alexandria database"}, "values": {"log_moment_slope_with_log_volume": 4.27, "hydrostatic_bulk_modulus_GPa": 92.0}, "ground_state": {"method": "r²SCAN", "program": "dft", "energy_above_hull_meV_per_atom": 102, "magnetic_order": "ferromagnetic"}, "notes_on_the_results": {"notes": ["With 2% less and more volume (steps of 0.02 in ln V), and the shape and atoms relaxed, in the same magnetic order, the pressure changes by +1.95 and −1.73 GPa, which is a bulk modulus of 92.0 GPa. Each 1% of volume changes a by 0.42%, b by 0.31% and c by 0.26%, and the angles too.", "The integral of the spin density's size, which is 0.24 μB per atom, changes by −8.48% when squeezed and by +8.60% when stretched, so d ln m/d ln V is 4.27. The net moment changes by −0.018 and +0.013 μB per formula unit.", "The remaining notes are on the crystal's structure and ground state.", "The crystal's relaxation began in space group P2_1/m with 10 atoms in the primitive cell, and didn't keep that symmetry."]}, "run_times": {"this_property": ["r²SCAN relaxation in a fixed cell, 11 runs (40 atoms, 150 k-points, spin-polarised): from 3.9 min (2 steps) to 11 min (5 steps) on 16 vCPUs, summing to 85 min."]}}